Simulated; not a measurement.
{"formula": "HgTe", "space_group": "P3_221", "property": "lattice thermal conductivity", "of": {"temperature_K": 600}, "method": {"name": "the phonons' Boltzmann equation with three-phonon, four-phonon and isotope scattering, and wave-like tunnelling between branches, on forces from r²SCAN+rVV10", "program": "The DFT code, phono3py 4.13 and FourPhonon 1.3, with our own scripts for the force constants", "known_error": "In our tests near 300 K, some in PBEsol, crystals that were too anharmonic for this method or had imaginary modes came out at 0.3 to 4 times the measured value."}, "notes": ["Wavevectors q are in the reciprocal axes of the conventional cell.", "The values leave out spin–orbit coupling.", "The remaining notes are on the crystal's structure and ground state.", "Without spin–orbit coupling, a narrow gap in r²SCAN+rVV10 of a compound of Sb, Te, Hg or Tl can be too wide as well as too narrow."], "caution": "Some of these results are doubtful; see the notes after them.", "structure": {"cell": {"a": 4.558, "c": 10.284}, "sites": [["Hg", "3a", 0.3374, 0, "2/3"], ["Te", "3b", 0.4695, 0, "1/6"]], "relaxed_in": "r²SCAN+rVV10", "starting_structure": "a calculated one from the Materials Project"}, "values": {"conductivity_W_per_m_K": null}, "ground_state": {"method": "r²SCAN+rVV10", "program": "dft", "energy_above_hull_meV_per_atom": 9, "magnetic_order": "none"}, "notes_on_the_results": {"notes": ["The conductivity isn't settled, since in displacements as large as thermal motion's at 600 K the cubic forces are 32.5% of the harmonic ones, and we trust force constants of the lattice at rest only up to 30%. The fitted force constants give no imaginary phonon.", "Its phonons' widths are on average 24.5% of their frequencies, counting none as over 100%, where we trust this perturbation theory only up to 8%. Without four-phonon scattering, whose calculated rates are unsure once they are so high, the mean width would be 9.6%. The solution itself came to 0.22 W/(m K), as a mean over directions. That and the figures below may be far off, and count as no values. In our tests, crystals that were too anharmonic mostly came out at 0.4 to 0.9 times their measured conductivities, but CuI at 4 times. The force constants were fitted to the forces in 186 randomly displaced supercells, with Born charges found by perturbation theory with r²SCAN.", "By direction, the solution came to 0.20 W/(m K) in the plane of a and b, and 0.27 along c.", "The heat capacity is 1.34 MJ/(m³ K). In displacements as large as classical thermal motion's, the cubic forces are 33% of the harmonic ones. The strongest bonds set that figure, which says little of a loosely held atom. Over all the modes, most of which carry little heat, the phonons' widths are on average 24.5% of their frequencies, and would be 9.6% without four-phonon scattering. Four-phonon collisions make 48% of the scattering of those that carry the heat.", "Half of the heat is carried by phonons below 17 cm⁻¹, and nine tenths below 86, in a spectrum that reaches 180 and whose widest gap runs from 134 to 157. Half is carried by free paths of over 2.4 nm, in modes that hold 0.82% of the heat capacity. Half is carried by phonons that are faster than 1.1 km/s, and half by those that live longer than 2.1 ps. These medians follow whichever modes still carry the heat, so more scattering can raise them.", "By frequency, in steps of 20 cm⁻¹ from zero, the shares of the heat are 56, 19, 11, 3, 2 and 4%, with 5% above 120. By branch, counted from the lowest at each wavevector, the first 6 carry 24, 25, 14, 3, 3 and 3%, and the other 12 together 28%.", "These are the 8 modes with the largest shares of the heat on this mesh of 2,023 wavevectors, each with its number of equivalent wavevectors, its frequency, speed and lifetime, and their joint share: branch 2 at q = (1/17, 0, 0), ×6, 7 cm⁻¹, 1.6 km/s, 13 ps, 4.8%; branch 3 at q = (1/17, 0, 0), ×6, 11 cm⁻¹, 2.4 km/s, 5.7 ps, 4.8%; branch 2 at q = (1/17, 0, 1/7), ×6, 8 cm⁻¹, 1.4 km/s, 18 ps, 4.1%; branch 1 at q = (1/17, 0, 0), ×6, 6 cm⁻¹, 1.5 km/s, 12 ps, 3.9%; branch 1 at q = (0, 1/17, 1/7), ×6, 8 cm⁻¹, 1.4 km/s, 12 ps, 3.0%; branch 1 at q = (1/17, 1/17, 1/7), ×12, 11 cm⁻¹, 1.5 km/s, 5.5 ps, 2.6%; branch 2 at q = (1/17, 1/17, 1/7), ×12, 12 cm⁻¹, 1.6 km/s, 4.5 ps, 2.3%; branch 3 at q = (0, 0, 1/7), ×2, 11 cm⁻¹, 2.3 km/s, 6.1 ps, 1.6%. The modes nearest Γ also stand for the longer waves that the mesh misses, so their shares, and those of the lowest frequencies, depend on the mesh. The four-phonon rates are sampled at random, so the lifetime and share of a mode that is scattered mostly that way can be far off.", "It would be 45% higher without four-phonon scattering, the same with one isotope of each element, and the same by relaxation times. Tunnelling between modes gives 64% of it, or 0.14 W/(m K), which is left out of the shares of the heat above. Tunnelling isn't calculated again for any figure in grains, with one isotope or without four-phonon scattering. Our own correction for the longest sound waves, which phono3py's mesh samples poorly, gives 4% of the conductivity. In grains of 100 nm, whose walls scatter every phonon, it is 0.22 W/(m K), or 100% as much.", "At 600 K its phonons are strongly damped. Heat then also shifts their frequencies, which is left out, and can change the value by a third or more.", "A separate calculation of its harmonic spectrum, by frozen waves, found no imaginary mode at its own wavevectors.", "The remaining notes are on the crystal's structure and ground state.", "The crystal lies 9 meV per atom above another structure of this formula, a measured one (COD 1537778) in space group F-43m."]}, "run_times": {"this_property": ["Drawing of randomly displaced supercells: 1 s on 4 vCPUs (AMD EPYC).", "r²SCAN+rVV10 single point, 140 runs: from 6 s (18 atoms, 2×2×2 k-mesh) to 2.4 min (30 atoms, 2×2×2 k-mesh) on 4 vCPUs, summing to 63 min.", "r²SCAN+rVV10 single point, 50 runs (30 atoms): from 6 s (2×2×2 k-mesh) to 29 s (8 k-points) on 16 vCPUs, summing to 9.3 min.", "r²SCAN DFPT permittivity and Born charges with their ground state (6 atoms, 144 k-points, 576-point k-mesh for the density and further k-points of its own for the field's response): 2.8 min on 4 vCPUs (Intel Xeon Gold 6455B).", "phono3py and FourPhonon, phonon Boltzmann transport with three-phonon scattering and randomly sampled four-phonon processes, after a fit of force constants to given forces (6 atoms, 2,023 three-phonon q-points): 3.0 min on 16 vCPUs (AMD EPYC).", "Together these used 7.7 vCPU-hours."]}}